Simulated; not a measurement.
{"formula": "Sc7NBr12", "space_group": "R-3", "property": "relaxed structure and formation energy", "method": {"name": "r²SCAN+rVV10", "program": "dft", "known_error": "On compounds with a large volume per atom in our tests, it missed measured formation enthalpies by 0.06 eV per atom and volumes by 1.7% on average. Its competing phases and elements may have used any of our builds. Put on one zero, their energies agreed within 0.13 meV per atom in nine of ten, but about one magnetic run in fifty ended in another state."}, "notes": ["A learned potential took the relaxation's first steps, and DFT finished it. No distortion of lower symmetry was looked for, except any that an order of spins or orbitals brings, so the crystal may be unstable against one.", "The hull is built from a list of measured and predicted phases of these elements, in the same method. Most of those were relaxed by a learned potential and then loosely by DFT, which in a few left the potential's cell as it was.", "In our tests the cohesive energies of 22 transition metals missed by 0.4 eV per atom on average, and a compound carries its elements' errors in proportion.", "A label such as Sc1 counts that element's sites, in the structure's order.", "The formation energy is relative to hcp Sc (ferromagnetic in r²SCAN+rVV10, unlike the real metal; the moments lower that metal by about 40 meV per Sc atom), N₂ molecules and solid Br₂.", "Our list of phases has no other structure of this formula, so none was compared.", "Without a U, r²SCAN+rVV10 can turn an insulating oxide or halide with moments into a metal.", "r²SCAN+rVV10 can give a metal moments that are too large, or that the real one lacks, and can choose the wrong order."], "caution": "Some of these results are doubtful; see the notes after them.", "values": {"formation_energy_eV_per_atom": -1.832, "energy_above_hull_meV_per_atom": 0, "cohesive_energy_eV_per_atom": 4.44, "band_gap_eV": 0.0, "states_at_fermi_level_per_eV_per_atom": 0.15, "unenhanced_sommerfeld_coefficient_mJ_per_K2_per_mol_of_atoms": 0.36, "density_g_per_cm3": 4.4, "volume_Å3_per_atom": 24.3, "magnetic_order": "ferrimagnetic", "kind_of_order_is_decided_in_this_method": false, "net_moment_μB_per_formula_unit": 0.0, "dimensions_of_bonding": 3, "is_polar": false, "nearest_neighbours_Å": {"Sc–N": 2.23, "Sc–Br": 2.67}, "neighbours": {"Sc1": "6 Br at 2.69 Å [ScBr₆ octahedron]", "Sc2": "1 N at 2.23 Å, 5 Br (4 at 2.67 to 2.72 and 1 at 3.04 Å) and 4 Sc (2 at 3.12 and 2 at 3.20 Å) [ScNBr₅ octahedron, uneven bonds, angles 80 to 100°]", "N": "6 Sc at 2.23 Å", "Br1": "3 Sc (1 at 2.67, 1 at 2.69 and 1 at 3.04 Å, the nearest two 71° apart)", "Br2": "3 Sc (1 at 2.69, 1 at 2.70 and 1 at 2.72 Å)"}, "lowest_mixture_of_other_formulas": [{"formula": "Sc5NBr8", "space_group": "C2/m", "share_of_atoms": 0.7, "formation_energy_eV_per_atom": -1.851, "structure_is_by_analogy": true}, {"formula": "ScBr2", "space_group": "R3m", "share_of_atoms": 0.3, "formation_energy_eV_per_atom": -1.782, "structure_is_from": "Alexandria"}], "energy_above_that_mixture_meV_per_atom": -2}, "structure": {"cell": {"a": 13.574, "c": 9.137}, "sites": [["Sc", "3a", 0, 0, 0], ["Sc", "18f", 0.043, 0.1524, 0.3623], ["N", "3b", 0, 0, 0.5], ["Br", "18f", 0.0239, 0.5872, 0.165], ["Br", "18f", 0.0521, 0.1821, 0.8317]], "relaxed_in": "r²SCAN+rVV10", "before_relaxation": {"source": "a calculated one from the Alexandria database", "space_group": "R-3", "cell": {"a": 13.986, "c": 9.28}, "sites": [["Sc", "3a", 0, 0, 0], ["Sc", "18f", 0.0418, 0.148, 0.3639], ["N", "3b", 0, 0, 0.5], ["Br", "18f", 0.0319, 0.5889, 0.1647], ["Br", "18f", 0.0509, 0.1771, 0.8316]]}}, "notes_on_the_results": {"notes": ["The states at the Fermi level are averaged over about 0.1 eV. Its bands overlap so little that this average may be what gives it most of them, so they and the Sommerfeld coefficient are only rough.", "Through its 6 Br, Sc1 shares edges with 6 Sc. Through its 1 N and 5 Br, Sc2 shares edges with 6 Sc, and corners with 3 Sc (Sc–N/Br–Sc 171 to 180°).", "The relaxed crystal is itself among the listed phases, one built by analogy with a form of Sc₇NCl₁₂.", "The magnetic order is undecided, since the lowest states are too close to rank with confidence.", "Any gap is under 0.05 eV, as the valence and conduction bands touch or nearly do."]}, "run_times": {"relaxation_and_ground_state": ["The learned potential PET-MAD, first guess at the structure, which DFT may not use (20 atoms): 10 s on 4 vCPUs (AMD EPYC).", "r²SCAN+rVV10 single point, 11 runs: from 5 s (20 atoms, 3×3×3 k-mesh, spin-polarised) to 1.8 min (40 atoms, 108 k-points, spin-polarised) on 16 vCPUs, summing to 4.8 min.", "r²SCAN+rVV10 relaxation, 2 runs (20 atoms, spin-polarised): 11 s (100 k-points, 2 steps) and 16 s (54 k-points, 6 steps) on 16 vCPUs (AMD EPYC).", "r²SCAN+rVV10 single point (40 atoms, 32 k-points, spin-polarised, light settings): 3.3 min on 16 vCPUs (Intel Xeon).", "r²SCAN+rVV10 single point with band energies, 5 runs (20 atoms, 6×6×6 k-mesh, spin-polarised): from 26 s (bands at 24 k-points) to 78 s (bands at 98 k-points) on 16 vCPUs, summing to 3.5 min.", "Together these used 3.2 vCPU-hours."]}}